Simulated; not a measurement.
{"formula": "Y(CH3ON)2(HCO2)3", "space_group": "C2", "property": "phonon spectrum", "method": {"name": "harmonic phonons by finite displacements in r²SCAN", "program": "The DFT code for the forces and phonopy 4.13 for the dynamical matrices, with our own scripts for the force constants, their interpolation and the sums", "known_error": "In our tests of r²SCAN on insulators without moments, the highest optical frequency at Γ, without any longitudinal shift, was typically 1.3% from the measured one (91 crystals) and the entropy at 298 K 1.2% (62), with nine in ten within about 6 and 4%, but one soft polar mode was 30% too low. Those tests had phonopy's usual interpolation, and not this one, which hasn't been tested against measurement. It's least sure for the softest sound waves, which it can make too stiff or too soft, and so for the displacements, above all in layers, chains or molecules."}, "notes": ["The force constants are from frozen waves at 6 distinct wavevectors, on a superlattice that is at least 13 Å across. One further wave was calculated apart, and the interpolation doesn't use it.", "The LO–TO splitting is from Born charges and ε∞ found by perturbation theory with r²SCAN.", "The optical frequencies at Γ are without the shift of the longitudinal modes.", "The sums over the modes are given whether or not the crystal survives to each temperature, and leave out anharmonicity and thermal expansion.", "An instability between the calculated wavevectors could be missed, as could a weak one to a uniform strain.", "The Debye temperature is that of a Debye spectrum with the same mean frequency, and can lie far from the usual one, which rests on the sound waves.", "Wavevectors q are in the reciprocal axes of the conventional cell.", "The remaining notes are on the crystal's structure and ground state.", "Another structure of this formula may hold other molecules, as an isomer does, and then isn't a form of the same compound.", "The gap in r²SCAN is typically 20 to 30% too narrow, by our tests."], "caution": "The crystal's structure or ground state is in some doubt; see the notes after the results.", "values": {"has_imaginary_modes": false, "highest_frequency_cm-1": 3561, "optical_frequencies_at_gamma_cm-1": [76, 90, 99, 102, 114, 117, 120, 123, 139, 142, 147, 154, 170, 172, 176, 191, 195, 204, 207, 212, 214, 231, 235, 245, 247, 257, 264, 267, 276, 290, 628, 631, 632, 677, 768, 782, 795, 832, 834, 1049, 1057, 1057, 1066, 1067, 1139, 1145, 1371, 1371, 1380, 1386, 1390, 1392, 1395, 1401, 1411, 1421, 1562, 1599, 1612, 1615, 1625, 1708, 1728, 2970, 2972, 3038, 3041, 3099, 3370, 3372, 3546, 3550], "highest_longitudinal_frequency_at_gamma_cm-1": 3561, "frequencies_at_zone_boundary_cm-1": {"q = (0, 0, 1/2)": [47, 49, 59, 77, 88, 94, 105, 109, 117, 117, 126, 134, 146, 151, 165, 174, 180, 186, 188, 197, 201, 205, 221, 227, 230, 233, 242, 252, 255, 272, 274, 281, 293, 629, 634, 646, 676, 770, 780, 803, 829, 835, 1050, 1056, 1058, 1066, 1066, 1139, 1144, 1376, 1376, 1380, 1382, 1388, 1393, 1398, 1407, 1408, 1426, 1580, 1602, 1608, 1622, 1632, 1700, 1752, 2970, 2974, 3038, 3042, 3099, 3372, 3383, 3547, 3550], "q = (1/2, 1/2, 0)": [50, 57, 70, 82, 90, 94, 103, 113, 116, 128, 130, 135, 141, 154, 158, 168, 171, 176, 193, 196, 199, 206, 211, 221, 230, 242, 248, 252, 263, 266, 273, 284, 306, 628, 634, 644, 668, 776, 779, 803, 828, 835, 1048, 1057, 1058, 1066, 1067, 1142, 1142, 1374, 1378, 1380, 1381, 1388, 1393, 1397, 1403, 1413, 1421, 1561, 1602, 1613, 1627, 1638, 1716, 1750, 2970, 2971, 3038, 3042, 3099, 3371, 3374, 3546, 3557], "q = (1/2, 1/2, 1/2)": [52, 59, 66, 74, 90, 93, 110, 120, 124, 125, 133, 136, 140, 148, 160, 173, 173, 187, 192, 199, 207, 209, 214, 216, 224, 235, 244, 248, 256, 266, 277, 287, 312, 629, 633, 648, 672, 776, 779, 801, 828, 836, 1050, 1056, 1058, 1066, 1066, 1141, 1143, 1371, 1379, 1380, 1383, 1385, 1393, 1400, 1404, 1406, 1423, 1562, 1605, 1608, 1620, 1667, 1719, 1734, 2971, 2971, 3038, 3042, 3099, 3374, 3375, 3545, 3554], "q = (1, 0, 1/2)": [55, 61, 83, 87, 88, 95, 101, 113, 116, 123, 138, 142, 150, 153, 171, 174, 181, 183, 190, 192, 206, 213, 217, 227, 230, 235, 244, 245, 258, 263, 269, 283, 326, 631, 631, 655, 682, 773, 779, 796, 826, 841, 1052, 1055, 1058, 1066, 1066, 1138, 1146, 1371, 1376, 1377, 1383, 1388, 1393, 1399, 1405, 1405, 1422, 1559, 1597, 1610, 1624, 1681, 1718, 1734, 2970, 2971, 3037, 3042, 3099, 3371, 3375, 3544, 3553], "q = (1, 0, 0)": [62, 64, 68, 82, 87, 94, 105, 116, 124, 126, 133, 135, 147, 153, 155, 163, 174, 180, 193, 195, 206, 209, 222, 228, 233, 239, 245, 256, 259, 261, 266, 304, 312, 628, 635, 654, 667, 770, 781, 802, 822, 842, 1048, 1058, 1058, 1066, 1066, 1139, 1144, 1374, 1376, 1378, 1379, 1391, 1392, 1398, 1402, 1411, 1422, 1559, 1602, 1603, 1634, 1665, 1695, 1755, 2969, 2972, 3039, 3041, 3099, 3369, 3376, 3545, 3555]}, "dispersion_cm-1": {"(ζ, 0, 0)": {"ζ = 0": [0, 0, 0, 79, 90, 99, 102, 116, 117, 121, 123, 141, 142, 147, 154, 170, 176, 190, 195, 196, 204, 207, 214, 216, 233, 235, 247, 257, 262, 265, 267, 276, 335, 629, 632, 645, 677, 768, 783, 795, 834, 835, 1049, 1057, 1058, 1066, 1067, 1139, 1145, 1371, 1374, 1379, 1386, 1390, 1393, 1395, 1402, 1411, 1421, 1563, 1599, 1612, 1619, 1669, 1708, 1736, 2970, 2973, 3039, 3041, 3099, 3372, 3375, 3549, 3550], "ζ = 1/2*": [37, 48, 71, 83, 86, 96, 105, 112, 116, 122, 129, 138, 145, 149, 157, 160, 182, 187, 189, 197, 203, 209, 213, 225, 230, 239, 244, 255, 260, 263, 270, 287, 327, 628, 634, 648, 673, 770, 782, 798, 827, 840, 1048, 1057, 1058, 1066, 1067, 1139, 1145, 1372, 1375, 1378, 1384, 1391, 1392, 1396, 1402, 1411, 1422, 1561, 1600, 1606, 1628, 1667, 1700, 1747, 2969, 2972, 3039, 3041, 3099, 3370, 3376, 3546, 3553], "ζ = 1": [62, 64, 68, 82, 87, 94, 105, 116, 124, 126, 133, 135, 147, 153, 155, 163, 174, 180, 193, 195, 206, 209, 222, 228, 233, 239, 245, 256, 259, 261, 266, 304, 312, 628, 635, 654, 667, 770, 781, 802, 822, 842, 1048, 1058, 1058, 1066, 1066, 1139, 1144, 1374, 1376, 1378, 1379, 1391, 1392, 1398, 1402, 1411, 1422, 1559, 1602, 1603, 1634, 1665, 1695, 1755, 2969, 2972, 3039, 3041, 3099, 3369, 3376, 3545, 3555]}, "(0, ζ, 0)": {"ζ = 0": [0, 0, 0, 76, 90, 99, 105, 114, 118, 120, 126, 139, 142, 147, 154, 171, 172, 176, 191, 203, 204, 208, 212, 222, 231, 238, 245, 254, 257, 264, 270, 290, 301, 628, 631, 636, 678, 773, 782, 798, 832, 834, 1049, 1057, 1058, 1066, 1067, 1139, 1146, 1371, 1379, 1380, 1386, 1390, 1392, 1398, 1401, 1416, 1421, 1562, 1601, 1615, 1618, 1625, 1728, 1752, 2970, 2972, 3038, 3042, 3099, 3370, 3372, 3546, 3561], "ζ = 1/2*": [50, 65, 75, 88, 89, 93, 104, 110, 118, 120, 131, 134, 137, 157, 159, 164, 170, 178, 188, 191, 202, 204, 217, 222, 238, 239, 244, 254, 257, 267, 273, 295, 300, 628, 635, 641, 670, 777, 778, 802, 827, 836, 1048, 1057, 1058, 1066, 1067, 1142, 1142, 1374, 1378, 1381, 1381, 1388, 1393, 1399, 1400, 1413, 1421, 1560, 1603, 1613, 1627, 1636, 1715, 1752, 2970, 2971, 3038, 3042, 3099, 3370, 3375, 3545, 3558], "ζ = 1": [62, 64, 68, 82, 87, 94, 105, 116, 124, 126, 133, 135, 147, 153, 155, 163, 174, 180, 193, 195, 206, 209, 222, 228, 233, 239, 245, 256, 259, 261, 266, 304, 312, 628, 635, 654, 667, 770, 781, 802, 822, 842, 1048, 1058, 1058, 1066, 1066, 1139, 1144, 1374, 1376, 1378, 1379, 1391, 1392, 1398, 1402, 1411, 1422, 1559, 1602, 1603, 1634, 1665, 1695, 1755, 2969, 2972, 3039, 3041, 3099, 3369, 3376, 3545, 3555]}, "(0, 0, ζ)": {"ζ = 0": [0, 0, 0, 77, 90, 99, 102, 117, 119, 122, 123, 142, 144, 147, 154, 170, 173, 181, 195, 199, 205, 207, 214, 214, 235, 239, 246, 247, 264, 267, 276, 286, 297, 631, 632, 647, 677, 768, 788, 795, 832, 834, 1049, 1057, 1057, 1066, 1067, 1139, 1145, 1371, 1372, 1379, 1390, 1390, 1392, 1395, 1404, 1411, 1427, 1575, 1599, 1612, 1618, 1632, 1708, 1750, 2970, 2974, 3039, 3041, 3099, 3372, 3385, 3547, 3550], "ζ = 1/4*": [29, 32, 65, 73, 86, 99, 102, 110, 115, 121, 130, 131, 143, 150, 166, 170, 174, 186, 194, 197, 201, 208, 210, 222, 230, 237, 248, 252, 263, 265, 274, 286, 295, 630, 633, 646, 677, 769, 784, 800, 830, 834, 1049, 1056, 1058, 1066, 1067, 1139, 1145, 1372, 1375, 1379, 1386, 1390, 1393, 1397, 1405, 1410, 1427, 1578, 1601, 1610, 1620, 1632, 1704, 1751, 2970, 2974, 3038, 3041, 3099, 3372, 3384, 3547, 3550], "ζ = 1/2": [47, 49, 59, 77, 88, 94, 105, 109, 117, 117, 126, 134, 146, 151, 165, 174, 180, 186, 188, 197, 201, 205, 221, 227, 230, 233, 242, 252, 255, 272, 274, 281, 293, 629, 634, 646, 676, 770, 780, 803, 829, 835, 1050, 1056, 1058, 1066, 1066, 1139, 1144, 1376, 1376, 1380, 1382, 1388, 1393, 1398, 1407, 1408, 1426, 1580, 1602, 1608, 1622, 1632, 1700, 1752, 2970, 2974, 3038, 3042, 3099, 3372, 3383, 3547, 3550]}}, "density_of_states": {"bin_width_cm-1": 200, "percent_of_modes": [27, 17, 0, 8, 4, 9, 9, 6, 8, 0, 0, 0, 0, 0, 3, 4, 3, 3]}, "mean_frequency_cm-1": 991, "mean_frequency_by_element_cm-1": {"N": 642, "H": 1667, "Y": 184, "C": 908, "O": 471}, "debye_temperature_of_the_mean_frequency_K": 1901, "widest_gap_cm-1": 1214, "branch_groups": [{"branches": 33, "range_cm-1": [0, 335], "kinetic_energy_percent": {"O": 51, "C": 18, "N": 11, "H": 11}}, {"branches": 4, "range_cm-1": [628, 682], "kinetic_energy_percent": {"H": 56, "O": 20, "N": 13, "C": 11}}, {"branches": 2, "range_cm-1": [768, 788], "kinetic_energy_percent": {"O": 50, "H": 27, "C": 21}}, {"branches": 1, "range_cm-1": [795, 803], "kinetic_energy_percent": {"O": 68, "C": 21, "H": 10}}, {"branches": 2, "range_cm-1": [822, 842], "kinetic_energy_percent": {"H": 54, "O": 27, "C": 17}}, {"branches": 3, "range_cm-1": [1048, 1058], "kinetic_energy_percent": {"H": 64, "C": 32}}, {"branches": 2, "range_cm-1": [1066, 1067], "kinetic_energy_percent": {"H": 56, "C": 38}}, {"branches": 2, "range_cm-1": [1138, 1146], "kinetic_energy_percent": {"H": 60, "N": 24, "O": 16}}, {"branches": 10, "range_cm-1": [1370, 1427], "kinetic_energy_percent": {"H": 49, "O": 25, "C": 22}}, {"branches": 1, "range_cm-1": [1559, 1580], "kinetic_energy_percent": {"C": 48, "H": 32, "O": 16}}, {"branches": 4, "range_cm-1": [1597, 1687], "kinetic_energy_percent": {"C": 44, "H": 35, "O": 17}}, {"branches": 2, "range_cm-1": [1695, 1755], "kinetic_energy_percent": {"C": 58, "H": 15, "O": 15, "N": 12}}, {"branches": 2, "range_cm-1": [2969, 2974], "kinetic_energy_percent": {"H": 92}}, {"branches": 2, "range_cm-1": [3037, 3042], "kinetic_energy_percent": {"H": 92}}, {"branches": 1, "range_cm-1": [3099, 3099], "kinetic_energy_percent": {"H": 92}}, {"branches": 2, "range_cm-1": [3369, 3385], "kinetic_energy_percent": {"H": 95}}, {"branches": 2, "range_cm-1": [3544, 3561], "kinetic_energy_percent": {"H": 91}}], "zero_point_energy_meV_per_atom": 184.3, "vibrational_free_energy_meV_per_atom": {"50 K": 184, "100 K": 183, "200 K": 175, "298 K": 161, "600 K": 98, "1000 K": -26}, "vibrational_entropy_J_per_K_mol_atoms": {"50 K": 1.4, "100 K": 4.7, "200 K": 10.5, "298 K": 14.9, "600 K": 24.9, "1000 K": 34.3}, "isochoric_heat_capacity_J_per_K_mol_atoms": {"50 K": 2.9, "100 K": 6.7, "200 K": 10.0, "298 K": 12.0, "600 K": 16.7, "1000 K": 20.1}, "isochoric_specific_heat_at_298_K_J_per_g_K": 0.957, "mean_on_site_force_constant_N_per_m": {"N": 902, "H": 239, "Y": 228, "C": 940, "O": 427}, "rms_displacement_along_one_axis_at_298_K_Å": {"N": 0.174, "H": 0.253, "Y": 0.094, "C": 0.142, "O": 0.145}, "rms_displacement_along_one_axis_at_0_K_Å": {"N": 0.083, "H": 0.159, "Y": 0.039, "C": 0.071, "O": 0.073}, "rms_displacement_by_axis_at_298_K_Å": {"N": {"a": 0.214, "b": 0.139, "c": 0.178}, "H": {"a": 0.286, "b": 0.244, "c": 0.252}, "Y": {"a": 0.085, "b": 0.101, "c": 0.096}, "C": {"a": 0.146, "b": 0.146, "c": 0.135}, "O": {"a": 0.137, "b": 0.155, "c": 0.139}}}, "structure": {"cell": {"a": 11.301, "b": 7.071, "c": 6.531, "beta": 108.93}, "sites": [["N", "4c", 0.1508, 0, 0.9696], ["H", "2a", 0, 0.6018, 0], ["H", "4c", 0.0125, 0.9773, 0.6817], ["H", "4c", 0.1246, 0.1366, 0.9737], ["H", "4c", 0.1884, 0.1495, 0.3896], ["H", "4c", 0.2189, 0.9413, 0.0968], ["Y", "2b", 0, 0.5179, 0.5], ["C", "2a", 0, 0.4473, 0], ["C", "4c", 0.089, 0.9001, 0.799], ["C", "4c", 0.2394, 0.2207, 0.5432], ["O", "4c", 0.0037, 0.3637, 0.8316], ["O", "4c", 0.1123, 0.7326, 0.7672], ["O", "4c", 0.147, 0.6871, 0.3706], ["O", "4c", 0.1767, 0.3313, 0.6202]], "relaxed_in": "r²SCAN", "starting_structure": "a measured one from the Crystallography Open Database"}, "ground_state": {"method": "r²SCAN", "program": "dft", "energy_above_hull_meV_per_atom": 121, "magnetic_order": "none"}, "notes_on_the_results": {"notes": ["For the interpolation, each force constant, apart from the dipoles' part, which is summed by Ewald's method, is shared among its pair's periodic images, with weights that fall as the seventh power of their distance, and the shares are then adjusted to meet Born and Huang's conditions of rotational invariance and zero stress. That leaves the modes at the superlattice's own wavevectors as they were calculated.", "Calculated apart, the lowest mode is 15 cm⁻¹ at q = (0, 0, 1/8), where the interpolation gives 15.", "The zone's boundary is listed only where a wave doubles the cell. The softest mode there has 42% of its kinetic energy on O, 22% on C, 16% on Y and 14% on N. H moves furthest.", "The dispersion's lines are in the reciprocal axes of the conventional cell, and run from Γ up to the wave that doubles the primitive cell. A point with * is interpolated, which is least sure for the lowest branches, and can make a real mode imaginary, or an imaginary one real. At ζ = 0 the longitudinal modes have their shift for that direction.", "The remaining notes are on the crystal's structure and ground state.", "Another structure of this formula, a measured one (COD 1562659) in space group C222_1, lies 6 meV per atom below the crystal."]}, "run_times": {"this_property": ["r²SCAN single point, 79 runs (25 atoms, 48 k-points): 11 to 29 s each on 4 vCPUs, summing to 25 min.", "r²SCAN single point, 304 runs: from 5 s (50 atoms, 24 k-points) to 2.1 min (200 atoms, 12 k-points) on 16 vCPUs, summing to 86 min.", "r²SCAN DFPT permittivity and Born charges with their ground state (25 atoms, 48 k-points, further k-points of its own for the field's response): 20 s on 16 vCPUs (Intel Xeon).", "phonopy, phonon spectrum and thermal properties from given force constants (25 atoms): 25 s on 4 vCPUs (Intel Xeon).", "phonopy, phonon spectrum and thermal properties from given force constants (25 atoms): 82 s on 1 vCPU (Intel Xeon).", "phonopy, phonon density of states from given force constants (25 atoms): 27 s on 1 vCPU (Intel Xeon).", "phonopy, phonon dispersion from given force constants (25 atoms): 1 s on 1 vCPU (Intel Xeon).", "Together these used 25 vCPU-hours."]}}